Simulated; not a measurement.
{"formula": "Sr3Cu2Sc2O5S2", "space_group": "I4/mmm", "property": "relaxed structure and ground state", "method": {"name": "B3LYP", "program": "dft", "in_general": "The crystal is relaxed with density functional theory in a plane-wave PAW code, using B3LYP, a hybrid functional that was fitted to molecules, with a fifth of exact exchange, with spin. DFT starts from a learned potential's guess (PET-MAD or PET-OMat) where that lies near the starting structure, and from the starting structure too where the guess goes far. A few collinear magnetic orders are tried wherever a moment survives, and the relaxation keeps the starting symmetry unless such an order lowers it. All this is at 0 K, for perfectly ordered crystals, without zero-point energy, spin–orbit coupling, a Hubbard U or long-range dispersion forces. Here r²SCAN relaxes each crystal first and searches its magnetic orders. B3LYP then relaxes it again on a coarser k-mesh, and its energy is corrected to the usual mesh by the change that r²SCAN shows between the two. In HSE06, where we tested it, that leaves an error of about 2 meV per atom in an insulator, and up to 20 in a metal. Where both functionals give a crystal no moments and a gap of over 0.15 eV, and r²SCAN shows that the coarser mesh displaces its structure, that is corrected in the same way."}, "structure": {"cell": {"a": 4.104, "c": 26.568}, "sites": [["Sr", "2a", 0, 0, 0], ["Sr", "4e", 0, 0, 0.1424], ["Cu", "4d", 0, 0.5, 0.25], ["Sc", "4e", 0, 0, 0.4252], ["O", "2b", 0, 0, 0.5], ["O", "8g", 0, 0.5, 0.085], ["S", "4e", 0, 0, 0.3025]], "relaxed_in": "B3LYP", "starting_structure": "a measured one from the Crystallography Open Database", "before_relaxation": {"space_group": "I4/mmm", "cell": {"a": 4.076, "c": 25.985}, "sites": [["Sr", "2a", 0, 0, 0], ["Sr", "4e", 0, 0, 0.1431], ["Cu", "4d", 0, 0.5, 0.25], ["Sc", "4e", 0, 0, 0.427], ["O", "2b", 0, 0, 0.5], ["O", "8g", 0, 0.5, 0.087], ["S", "4e", 0, 0, 0.305]]}}, "values": {"volume_Å3_per_atom": 15.98, "density_g_per_cm3": 4.63, "formation_energy_eV_per_atom": -2.681, "band_gap_eV": 3.21, "least_direct_gap_eV": 3.21, "magnetic_order": "none"}, "measured": ["Measured at an unlisted temperature: a = 4.076 Å and c = 25.985 Å (Otzschi et al., Journal of Low Temperature Physics 117, 729, 1999; COD 1521707). The relaxed volume is 3.6% larger. In the measured cell, the relaxed fractional coordinates put every atom within 0.07 Å of its measured place."], "notes_on_the_results": {"notes": ["Relaxed Sr₃Cu₂Sc₂O₅S₂: space group I4/mmm, 14 atoms in the primitive cell, 15.98 Å³ per atom, 4.63 g/cm³", "Neighbours: Sr1 has 12 O (4 at 2.90 and 8 at 3.05 Å) [SrO₁₂ cuboctahedron]. Sr2 has 4 O at 2.56 Å and 4 S at 3.25 Å. Cu has 4 S at 2.48 Å and 4 Cu at 2.90 Å [CuS₄ tetrahedron]. Sc has 5 O (1 at 1.99 and 4 at 2.07 Å) and 1 S at 3.26 Å [ScO₅ square pyramid]. O1 has 2 Sc at 1.99 Å (180° apart) and 4 Sr at 2.90 Å. O2 has 2 Sc at 2.07 Å (165° apart) and 4 Sr (2 at 2.56 and 2 at 3.05 Å). S has 4 Cu at 2.48 Å, 4 Sr at 3.25 Å and 1 Sc at 3.26 Å. The shortest Sr–Sc distance is 3.41 Å, Sr–Cu 3.52 Å, Sr–Sr 3.78 Å and Sc–Sc 3.97 Å.", "Formation energy: −2.681 eV per atom, from fcc Sr (space group Fm-3m), fcc Cu (space group Fm-3m), hcp Sc (space group P6_3/mmc, ferromagnetic in the lowest state that our search found in B3LYP, unlike the real metal), O₂ molecules and orthorhombic S₈ (space group Fddd).", "Magnetism: no moments.", "r²SCAN had relaxed the crystal to 15.33 Å³ per atom.", "Band gap (B3LYP): 3.21 eV, direct, at Γ. On this structure r²SCAN's gap is 1.95 eV, and direct."]}, "run_times": {"this_calculation": ["r²SCAN single point, 4 runs (14 atoms): from 3 s (25 k-points) to 18 s (243 k-points) on 4 vCPUs, summing to 42 s.", "r²SCAN relaxation (14 atoms, 49 k-points, 6 steps): 8 s on 4 vCPUs (AMD EPYC).", "B3LYP relaxation (14 atoms, 25 k-points, 7 steps): 32 s on 16 vCPUs (AMD EPYC).", "r²SCAN single point with band energies, 2 runs (14 atoms, 49 k-points): 8 s (bands at 3 k-points) and 16 s (bands at 44 k-points) on 4 vCPUs (Intel Xeon).", "B3LYP single point (14 atoms, 49 k-points): 15 s on 16 vCPUs (AMD EPYC).", "Together these used 17 vCPU-minutes."]}}